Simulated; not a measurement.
{"material": "amorphous SiO₂/largely crystalline HfO₂ with an oxide layer of 75% Al and 25% Sn", "family": "dipole layers between amorphous silica and largely crystalline hafnia", "design": {"dopant": "Sn", "codopant": "Al", "share": 75}, "added_cations_1e14_per_cm2": {"Al": 5.44, "Sn": 1.81}, "method": "Learned potentials made this structure. NEP89 quenched the two films, and PET-MAD relaxed them, and then, with every mass set to 25 u, melted the middle of the stack at 5000 K, held it at 3200 K for 4.5 ps, cooled it to 1400 K in 9 ps and then to 100 K, and relaxed it. r²SCAN at 500 eV (PAW, Γ point, dipole correction) then relaxed it for up to 12 steps, towards 0.12 eV/Å. Atoms tagged 0 stayed where the potentials put them, and those tagged 2 moved as one body. The undoped stacks' and crystalline oxides' values were calculated beforehand in the DFT code, with the same PAW files. A threshold shift is the vacuum step of a blank, which is the same stack with a layer of HfO₂, less this stack's.", "check_against_measurements": "This method missed its check: for six elements, differences between mean shifts were 0.32 V off, where 0.25 was allowed and predicting no change gives 0.44. That supports a large change's direction, and not its size. The other quantities are unchecked. Measured with Al alone, in other stacks: +40 mV for each 10¹⁴/cm² (Suarez-Segovia et al., IEEE Electron Device Letters), and +0.12 V for 0.56 nm of its oxide (Zheng et al., IEEE Transactions on Electron Devices, 2022). No measured shift was compared for Sn.", "limits": "There is no silicon channel, gate metal or fixed charge, and the layer was put at the interface by hand. The potentials have no explicit long-range electrostatics. PET-MAD's energies favour large dipoles more than r²SCAN's do, so it probably exaggerates differences between layers. The slab's free faces can set its gap. The melt's height is fixed by an assumed volume for each oxide, which the added thickness mostly repeats.", "note": "This is one small glass. Its step scatters from glass to glass by 0.6 to 1.2 V, depending on the layer, so only the mean of many is a prediction. A state's shares are as the DFT code divides it among the atoms, and another division would give other shares.", "zero_of_the_shifts": "The blank only adds HfO₂ to HfO₂, which should shift nothing, yet its vacuum step lies 0.26 ± 0.05 V from that of the stack with no layer, for an unknown cause. So the zero of these shifts is unsure by about that much, and those from the blank were mostly more negative than the measured ones. This layer's mean shift is negative from the blank and positive from the stack with no layer, so the calculation doesn't show which way it moves a threshold.", "threshold_shift_of_all_cells_V": {"mean": -0.05, "standard_error": 0.076, "cells": 117, "mean_from_the_stack_with_no_layer": 0.253}, "left_out_of_the_mean_because": "the gap was under 0.2 eV", "r2SCAN": {"vacuum_step_hafnia_less_silica_eV": -3.085, "slab_gap_eV": 0.04, "highest_filled_state_shares": {"O": 0.94, "Si": 0.04, "Hf": 0.0, "Al": 0.0, "Sn": 0.01}, "lowest_empty_state_shares": {"O": 0.58, "Si": 0.02, "Hf": 0.15, "Al": 0.03, "Sn": 0.22}, "threshold_shift_V": 2.119, "largest_force_left_eV_per_angstrom": 0.104, "dopants": {"Al": {"effective_coordination_number": 4.04, "oxygen_bond_angstrom": 1.807, "share_of_its_oxygens_on_Si": 0.43, "share_of_its_oxygens_on_Hf": 0.57}, "Sn": {"effective_coordination_number": 5.82, "oxygen_bond_angstrom": 2.072, "share_of_its_oxygens_on_Si": 0.25, "share_of_its_oxygens_on_Hf": 0.92}}, "Si_O_Si_bridges": 40, "oxygens_on_one_Si": 16, "O_O_bonds": 0}, "structure_from_the_learned_potentials": {"cell_angstrom": [10.5, 10.5, 29.0], "elements": "O Si Si Si O O O Si O O O O O O O Si O O Si Si O O Si O O Si O O Si O Si O Si O Si O O O Si O O O O O Si Si O O O Si O O O O Si O O Si O O O O O Si O Si O Si Si Si O O O O Hf O O O Hf Hf O Hf O Hf Hf O O Hf O O O O Hf O O O O Hf Hf O O O Hf O O Hf O O O O Hf O Hf Hf O O Hf Hf Hf O O O O O O O O O Hf O O Hf Hf Hf Hf O O O O Hf O O O O Al O O O Sn Al Sn O O O O Al O Al O Al O O O O Al", "tags": "000101011001010100111011011100010111100000010000100101010111101011000101121212111112222212121112122222221121222112121211212212111121221211222111111111111111111111111", "positions_angstrom": [[7.743, 0.365, 5.713], [9.655, 6.299, 8.332], [7.18, 1.645, 6.588], [9.44, 7.034, 11.472], [1.966, 5.513, 5.915], [2.648, 3.827, 9.864], [10.245, 7.582, 7.546], [1.482, 0.866, 15.117], [6.38, 0.741, 17.076], [6.762, 8.245, 5.518], [7.498, 1.3, 8.166], [10.122, 10.498, 10.48], [8.402, 5.485, 7.681], [6.355, 7.987, 14.262], [0.429, 5.288, 8.253], [8.635, 3.926, 14.389], [3.124, 0.401, 6.939], [3.268, 7.054, 7.677], [3.108, 8.713, 15.152], [2.607, 2.983, 11.248], [8.439, 6.459, 12.616], [9.973, 4.476, 5.961], [4.675, 6.278, 11.398], [5.358, 5.01, 12.092], [5.882, 6.712, 7.506], [1.782, 5.744, 12.372], [9.114, 8.632, 11.773], [7.42, 10.031, 10.231], [1.796, 0.036, 7.809], [5.55, 1.588, 6.388], [4.544, 6.226, 8.264], [4.34, 9.234, 16.059], [3.195, 3.532, 8.356], [9.258, 6.684, 9.895], [8.468, 2.504, 11.606], [8.925, 3.418, 12.88], [1.933, 4.082, 12.322], [1.057, 1.199, 8.704], [6.973, 10.341, 8.715], [4.412, 6.795, 5.379], [4.245, 4.676, 7.881], [9.366, 8.758, 5.527], [4.045, 2.17, 8.464], [4.04, 2.54, 11.764], [7.913, 9.271, 6.107], [8.308, 4.665, 6.284], [7.144, 5.593, 5.48], [2.264, 9.379, 8.855], [1.549, 1.766, 11.179], [2.872, 6.86, 6.099], [5.365, 10.351, 8.357], [4.817, 6.315, 9.817], [7.734, 9.245, 7.756], [5.389, 7.676, 11.832], [6.051, 6.814, 5.894], [9.619, 2.448, 10.472], [7.751, 3.126, 6.258], [8.748, 10.06, 11.15], [3.779, 8.236, 13.766], [1.07, 9.277, 17.75], [1.965, 9.806, 14.731], [1.903, 3.441, 7.344], [6.98, 2.831, 11.172], [0.908, 4.65, 6.821], [3.078, 6.39, 11.727], [5.267, 8.551, 13.152], [0.64, 10.018, 6.838], [0.274, 8.526, 6.347], [4.538, 0.976, 7.506], [0.376, 1.386, 10.139], [1.712, 7.989, 5.709], [9.57, 5.215, 14.812], [0.903, 7.538, 19.879], [2.226, 5.82, 21.8], [9.669, 2.441, 19.586], [10.2, 2.325, 21.593], [6.475, 8.801, 18.047], [2.227, 9.321, 21.803], [5.355, 1.866, 18.506], [4.893, 5.96, 19.505], [4.088, 3.917, 14.674], [9.905, 5.9, 19.436], [10.423, 0.446, 15.536], [3.693, 9.32, 23.2], [6.357, 0.577, 22.098], [7.473, 2.328, 21.801], [4.945, 5.826, 21.616], [6.357, 7.574, 22.099], [8.964, 0.599, 19.783], [4.988, 0.574, 23.573], [0.731, 6.019, 17.74], [7.803, 4.077, 23.617], [9.964, 9.497, 19.423], [7.524, 0.093, 14.95], [3.158, 5.569, 18.538], [7.47, 9.326, 21.803], [7.648, 7.722, 16.263], [3.693, 2.319, 23.2], [8.95, 2.325, 23.181], [10.242, 7.575, 23.548], [7.802, 0.578, 23.616], [10.198, 5.824, 21.593], [3.692, 5.82, 23.198], [4.945, 9.325, 21.617], [0.816, 4.255, 19.822], [2.177, 0.87, 18.338], [2.545, 7.569, 23.616], [6.143, 0.662, 19.925], [2.545, 4.07, 23.616], [4.988, 7.571, 23.573], [1.113, 0.57, 22.081], [6.178, 6.061, 17.986], [2.144, 7.499, 18.275], [1.113, 4.07, 22.078], [3.334, 2.63, 18.515], [2.544, 0.569, 23.621], [8.014, 6.736, 14.534], [8.95, 5.824, 23.181], [1.902, 4.015, 18.074], [5.823, 3.945, 19.572], [10.243, 4.072, 23.549], [1.634, 4.289, 16.07], [10.24, 0.574, 23.549], [4.988, 4.073, 23.574], [8.862, 7.721, 19.223], [4.946, 2.327, 21.617], [4.043, 0.181, 18.612], [9.114, 9.87, 17.391], [5.283, 9.324, 19.547], [6.148, 7.491, 20.092], [2.228, 2.318, 21.802], [6.315, 9.318, 16.112], [1.112, 7.571, 22.078], [8.949, 9.324, 23.181], [8.402, 1.121, 16.549], [7.472, 5.825, 21.801], [2.36, 7.532, 16.095], [8.69, 4.252, 19.789], [7.803, 7.574, 23.615], [6.357, 4.076, 22.099], [10.198, 9.324, 21.593], [0.608, 2.321, 18.144], [3.806, 7.903, 19.22], [5.939, 3.358, 16.865], [10.407, 9.301, 16.284], [0.445, 6.495, 11.877], [5.629, 10.112, 13.004], [8.172, 2.449, 18.097], [0.747, 6.117, 15.636], [6.824, 0.776, 13.472], [7.292, 4.3, 18.138], [8.694, 2.72, 15.407], [2.37, 1.104, 16.432], [7.172, 4.77, 14.665], [6.185, 2.437, 13.72], [7.55, 7.297, 18.004], [1.659, 2.153, 14.2], [5.558, 3.283, 12.122], [8.639, 5.718, 17.725], [5.7, 3.596, 15.094], [10.102, 7.773, 15.371], [1.067, 0.342, 19.936], [8.298, 0.834, 12.249], [1.834, 5.682, 14.013], [2.393, 3.78, 14.427]]}, "structure_after_r2SCAN": {"cell_angstrom": [10.5, 10.5, 29.0], "elements": "O Si Si Si O O O Si O O O O O O O Si O O Si Si O O Si O O Si O O Si O Si O Si O Si O O O Si O O O O O Si Si O O O Si O O O O Si O O Si O O O O O Si O Si O Si Si Si O O O O Hf O O O Hf Hf O Hf O Hf Hf O O Hf O O O O Hf O O O O Hf Hf O O O Hf O O Hf O O O O Hf O Hf Hf O O Hf Hf Hf O O O O O O O O O Hf O O Hf Hf Hf Hf O O O O Hf O O O O Al O O O Sn Al Sn O O O O Al O Al O Al O O O O Al", "tags": "000101011001010100111011011100010111100000010000100101010111101011000101121212111112222212121112122222221121222112121211212212111121221211222111111111111111111111111", "positions_angstrom": [[7.743, 0.365, 5.713], [9.655, 6.299, 8.332], [7.18, 1.645, 6.588], [9.5, 7.007, 11.457], [1.966, 5.513, 5.915], [2.675, 3.817, 9.878], [10.245, 7.582, 7.546], [1.571, 0.825, 15.068], [6.475, 0.705, 17.038], [6.762, 8.245, 5.518], [7.498, 1.3, 8.166], [10.2, 10.45, 10.536], [8.402, 5.485, 7.681], [6.443, 7.953, 14.241], [0.429, 5.288, 8.253], [8.71, 3.892, 14.385], [3.124, 0.401, 6.939], [3.268, 7.054, 7.677], [3.201, 8.677, 15.125], [2.687, 2.933, 11.231], [8.523, 6.396, 12.607], [9.973, 4.476, 5.961], [4.744, 6.246, 11.384], [5.417, 4.971, 12.081], [5.882, 6.712, 7.506], [1.854, 5.709, 12.339], [9.133, 8.593, 11.789], [7.472, 10.035, 10.225], [1.796, 0.036, 7.809], [5.55, 1.588, 6.388], [4.544, 6.226, 8.264], [4.431, 9.213, 16.027], [3.195, 3.532, 8.356], [9.272, 6.67, 9.897], [8.548, 2.458, 11.604], [9.001, 3.363, 12.892], [2.047, 4.043, 12.335], [1.057, 1.199, 8.704], [6.973, 10.341, 8.715], [4.412, 6.795, 5.379], [4.245, 4.676, 7.881], [9.366, 8.758, 5.527], [4.045, 2.17, 8.464], [4.129, 2.499, 11.736], [7.913, 9.271, 6.107], [8.308, 4.665, 6.284], [7.144, 5.593, 5.48], [2.264, 9.379, 8.855], [1.635, 1.717, 11.188], [2.872, 6.86, 6.099], [5.365, 10.351, 8.357], [4.851, 6.28, 9.811], [7.734, 9.245, 7.756], [5.494, 7.626, 11.822], [6.051, 6.814, 5.894], [9.71, 2.405, 10.5], [7.751, 3.126, 6.258], [8.801, 10.022, 11.138], [3.868, 8.203, 13.743], [1.176, 9.24, 17.705], [2.03, 9.747, 14.718], [1.903, 3.441, 7.344], [7.069, 2.807, 11.168], [0.908, 4.65, 6.821], [3.154, 6.376, 11.734], [5.351, 8.513, 13.126], [0.64, 10.018, 6.838], [0.274, 8.526, 6.347], [4.538, 0.976, 7.506], [0.454, 1.327, 10.153], [1.712, 7.989, 5.709], [9.641, 5.18, 14.806], [1.035, 7.524, 19.838], [2.366, 5.802, 21.745], [9.804, 2.418, 19.538], [10.339, 2.306, 21.538], [6.581, 8.778, 17.994], [2.367, 9.302, 21.748], [5.482, 1.837, 18.459], [5.016, 5.951, 19.45], [4.16, 3.868, 14.674], [10.03, 5.878, 19.39], [10.513, 0.427, 15.499], [3.833, 9.301, 23.145], [6.497, 0.558, 22.043], [7.612, 2.309, 21.746], [5.084, 5.807, 21.561], [6.497, 7.556, 22.044], [9.119, 0.571, 19.749], [5.128, 0.555, 23.518], [0.842, 5.982, 17.711], [7.943, 4.058, 23.562], [10.102, 9.466, 19.353], [7.623, 0.068, 14.924], [3.274, 5.544, 18.499], [7.61, 9.307, 21.748], [7.76, 7.701, 16.228], [3.832, 2.3, 23.145], [9.089, 2.306, 23.126], [10.382, 7.556, 23.493], [7.941, 0.559, 23.561], [10.338, 5.805, 21.538], [3.832, 5.801, 23.143], [5.084, 9.306, 21.562], [0.954, 4.226, 19.781], [2.306, 0.852, 18.282], [2.684, 7.55, 23.562], [6.269, 0.632, 19.883], [2.685, 4.051, 23.561], [5.128, 7.552, 23.518], [1.253, 0.551, 22.026], [6.286, 6.041, 17.932], [2.268, 7.459, 18.227], [1.253, 4.051, 22.023], [3.458, 2.612, 18.457], [2.684, 0.551, 23.566], [8.106, 6.706, 14.504], [9.089, 5.805, 23.126], [2.029, 3.987, 18.014], [5.962, 3.945, 19.562], [10.383, 4.053, 23.494], [1.718, 4.243, 16.024], [10.38, 0.556, 23.494], [5.128, 4.055, 23.52], [8.982, 7.698, 19.187], [5.085, 2.308, 21.562], [4.171, 0.171, 18.571], [9.23, 9.838, 17.355], [5.401, 9.305, 19.487], [6.285, 7.472, 20.038], [2.367, 2.3, 21.748], [6.411, 9.28, 16.053], [1.252, 7.552, 22.024], [9.088, 9.305, 23.126], [8.498, 1.085, 16.522], [7.612, 5.806, 21.746], [2.472, 7.492, 16.068], [8.827, 4.227, 19.746], [7.943, 7.556, 23.56], [6.497, 4.057, 22.044], [10.338, 9.306, 21.538], [0.731, 2.297, 18.097], [3.926, 7.874, 19.183], [6.043, 3.324, 16.838], [10.518, 9.276, 16.227], [0.504, 6.446, 11.854], [5.71, 10.077, 13.017], [8.254, 2.403, 18.096], [0.832, 6.083, 15.596], [6.901, 0.749, 13.452], [7.404, 4.273, 18.094], [8.785, 2.705, 15.426], [2.472, 1.052, 16.38], [7.248, 4.73, 14.659], [6.262, 2.405, 13.705], [7.665, 7.283, 17.962], [1.754, 2.111, 14.158], [5.639, 3.251, 12.084], [8.746, 5.702, 17.7], [5.779, 3.565, 15.061], [10.2, 7.749, 15.326], [1.215, 0.317, 19.889], [8.354, 0.8, 12.25], [1.908, 5.664, 13.982], [2.473, 3.742, 14.362]]}, "run_times": ["melt and quench of 2 cells with the learned potential PET-MAD, 64 runs (165 atoms): 2,051 to 6,573 s each on 4 vCPUs (AMD EPYC, Intel Xeon).", "r²SCAN relaxation, 127 runs (165 atoms): 98 to 1,062 s each on 16 vCPUs (AMD EPYC, Intel Xeon).", "HSE06 single point, 3 runs (165 atoms): 389 to 684 s each on 16 vCPUs (AMD EPYC)."]}